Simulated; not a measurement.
{"series": "Wet etching of GaCl₂(H₂O)–NH₂, with 3 further water molecules", "what_changes": "the etchant", "about": "These values are gathered from the members' own records, and the series may have further members that aren't given here. A pair of members is compared in the methods that have both. The methods disagree on it if two put it in opposite orders, each by more than any stated margin, and it's otherwise too close to tell if one is within that margin. Signs are counted likewise. A percentage is null where the mean size is within the margin. Agreement between methods doesn't show that they're right.", "quantities": [{"quantity": "the free-energy barrier at 25 °C, in kJ/mol, as the largest rise from the separate reactants, their complex or an intermediate", "methods_and_checks": ["Each cluster is a free molecule, whose name gives the bond that breaks after a dash, or as atoms 1 and 2 of its SMILES, and one step's rate isn't a film's etch rate. The functionals' values are def2-TZVPD single points by PySCF 2.15.1, in SMD water unless another continuum is named, on B3LYP-D4's structures, which a learned potential proposed, and with B3LYP-D4's vibrations. Any CCSD(T) is Psi4 1.11's DLPNO, with MP2's correction to the basis limit and ωB97M-V's solvation. The separate reactants are the cluster alone, and the etchant with its waters, each at 1 mol/L but for water, which is pure. Every method's barrier is along the path whose top is the lowest found by ωB97M-V, though it may start from a minimum beside that path, and every method's highest free energy is on that same path, which needn't be the lowest by the other methods. These calculations missed their check against measurements. ωB97M-V's barriers are 13 kJ/mol (17%) off on average for molecules in water, and order 49 of 53 clearly different pairs rightly, but its differences are about as far off as the measured ones are large. Against films' etch rates it's 27 kJ/mol (30%) off for Si, Ge and their compounds, and 44 (54%) too low for metals' oxides. It orders only 24 of 35 clear pairs of films rightly, and wrongly makes nitride faster than silica in dilute HF, and Ge slower than Si in H₂O₂.", "A metal starts with at most four neighbours here, fewer than it has in many solids, and so may react far more easily than its film. Its levels include its uptake of water, which is taken to be fast, so they aren't like for like with a nonmetal's. It can take up only the case's own few waters, which it shares with any second metal, so it may still have too few.", {"for": ["OH⁻", "H₃O⁺ (hydrolysis)"], "about": "Water's own path also runs in such a bath, so a barrier above water's doesn't mean that this etchant slows the step."}, {"for": ["HCl", "HBr"], "about": "The etchant's parts start together, and the cost of bringing them together from a dilute bath is left out."}, {"for": ["H₂O₂, as an oxidant"], "about": "In our oxidations by peroxides, ωB97M-V is on average 14 kJ/mol (about 12% of the barrier) above CCSD(T) at 100 highest saddles whose O–O is over 1.7 Å, by up to 49, but on average level with it at 292 shorter ones. So a barrier with a long O–O is probably too high, and its choice between two mechanisms with unlike O–O lengths is unreliable."}, {"for": ["H₂O₂, as an oxidant", "Br₂, as an oxidant"], "about": "The products' complex is the lowest oxidised form that was found, which may lie further steps beyond the last saddle."}], "members": [{"member": "water", "note": "Hydrolysis. The cluster's form has NH₃(Ga) and OH(Ga) in place of the named form's NH₂(Ga) and OH₂(Ga), since none was found that is clearly lower by ωB97M-V.", "ωB97M-V": 49.3, "PBE0-D3(BJ)": 50.3, "r²SCAN-D4": 45.2, "LC-ωPBE-D3(BJ)": 54.3, "ωB97M-V in C-PCM": 44.1}, {"member": "OH⁻", "note": "Hydrolysis. The cluster's form has NH₃(Ga) and OH(Ga) in place of the named form's NH₂(Ga) and OH₂(Ga), since none was found that is clearly lower by ωB97M-V.", "ωB97M-V": 25.9, "PBE0-D3(BJ)": 25.3, "r²SCAN-D4": 26.7, "LC-ωPBE-D3(BJ)": 27.0, "ωB97M-V in C-PCM": 26.5}, {"member": "H₃O⁺ (hydrolysis)", "note": "Hydrolysis. The cluster's form has NH₃(Ga) and OH(Ga) in place of the named form's NH₂(Ga) and OH₂(Ga), since none was found that is clearly lower by ωB97M-V.", "ωB97M-V": 57.4, "PBE0-D3(BJ)": 59.7, "r²SCAN-D4": 57.3, "LC-ωPBE-D3(BJ)": 64.2, "ωB97M-V in C-PCM": 55.2}, {"member": "HF", "note": "Binding first. The cluster's form has NH₃(Ga) and OH(Ga) in place of the named form's NH₂(Ga) and OH₂(Ga), since none was found that is clearly lower by ωB97M-V.", "ωB97M-V": 41.8, "PBE0-D3(BJ)": 43.3, "r²SCAN-D4": 38.4, "LC-ωPBE-D3(BJ)": 48.2, "ωB97M-V in C-PCM": 47.6}, {"member": "H₃PO₄", "note": "Binding first. The cluster's form has NH₃(Ga) and OH(Ga) in place of the named form's NH₂(Ga) and OH₂(Ga), since none was found that is clearly lower by ωB97M-V.", "ωB97M-V": 50.6, "PBE0-D3(BJ)": 39.0, "r²SCAN-D4": 44.9, "LC-ωPBE-D3(BJ)": 43.4, "ωB97M-V in C-PCM": 48.3}, {"member": "HCl", "note": "Binding first. Its zero leaves out the coming together of Cl⁻ and H₃O⁺ from a dilute bath, whose free energy is +22 kJ/mol by ωB97M-V at 1 mol/L, from three waters round each. The cluster's form has NH₃(Ga) and OH(Ga) in place of the named form's NH₂(Ga) and OH₂(Ga), since none was found that is clearly lower by ωB97M-V.", "ωB97M-V": 41.8, "PBE0-D3(BJ)": 45.2, "r²SCAN-D4": 39.6, "LC-ωPBE-D3(BJ)": 47.2, "ωB97M-V in C-PCM": 41.4}, {"member": "HBr", "note": "Binding first. Its zero leaves out the coming together of Br⁻ and H₃O⁺ from a dilute bath, whose free energy is +25 kJ/mol by ωB97M-V at 1 mol/L, from three waters round each. The cluster's form has NH₃(Ga) and OH(Ga) in place of the named form's NH₂(Ga) and OH₂(Ga), since none was found that is clearly lower by ωB97M-V.", "ωB97M-V": 47.8, "PBE0-D3(BJ)": 52.0, "r²SCAN-D4": 49.2, "LC-ωPBE-D3(BJ)": 52.7, "ωB97M-V in C-PCM": 46.9}, {"member": "H₂O₂, as an oxidant", "note": "Oxidation in several steps. The cluster's form has NH₃(Ga) and OH(Ga) in place of the named form's NH₂(Ga) and OH₂(Ga), since none was found that is clearly lower by ωB97M-V.", "ωB97M-V": 165.5, "PBE0-D3(BJ)": 158.3, "r²SCAN-D4": 117.4, "LC-ωPBE-D3(BJ)": 194.1, "ωB97M-V in C-PCM": 161.5}, {"member": "Br₂, as an oxidant", "note": "Oxidation in several steps. The cluster's form has NH₃(Ga) and OH(Ga) in place of the named form's NH₂(Ga) and OH₂(Ga), since none was found that is clearly lower by ωB97M-V. Its record lists a doubt.", "PBE0-D3(BJ)": 86.7, "r²SCAN-D4": 91.0, "LC-ωPBE-D3(BJ)": 88.6, "ωB97M-V in C-PCM": 83.7}]}, {"quantity": "the path's highest free energy above the separate reactants at 25 °C, in kJ/mol", "methods_and_checks": ["Each cluster is a free molecule, whose name gives the bond that breaks after a dash, or as atoms 1 and 2 of its SMILES, and one step's rate isn't a film's etch rate. The functionals' values are def2-TZVPD single points by PySCF 2.15.1, in SMD water unless another continuum is named, on B3LYP-D4's structures, which a learned potential proposed, and with B3LYP-D4's vibrations. Any CCSD(T) is Psi4 1.11's DLPNO, with MP2's correction to the basis limit and ωB97M-V's solvation. The separate reactants are the cluster alone, and the etchant with its waters, each at 1 mol/L but for water, which is pure. Every method's barrier is along the path whose top is the lowest found by ωB97M-V, though it may start from a minimum beside that path, and every method's highest free energy is on that same path, which needn't be the lowest by the other methods. These calculations missed their check against measurements. ωB97M-V's barriers are 13 kJ/mol (17%) off on average for molecules in water, and order 49 of 53 clearly different pairs rightly, but its differences are about as far off as the measured ones are large. Against films' etch rates it's 27 kJ/mol (30%) off for Si, Ge and their compounds, and 44 (54%) too low for metals' oxides. It orders only 24 of 35 clear pairs of films rightly, and wrongly makes nitride faster than silica in dilute HF, and Ge slower than Si in H₂O₂.", "A metal starts with at most four neighbours here, fewer than it has in many solids, and so may react far more easily than its film. Its levels include its uptake of water, which is taken to be fast, so they aren't like for like with a nonmetal's. It can take up only the case's own few waters, which it shares with any second metal, so it may still have too few.", {"for": ["OH⁻", "H₃O⁺ (hydrolysis)"], "about": "Water's own path also runs in such a bath, so a barrier above water's doesn't mean that this etchant slows the step."}, {"for": ["HCl", "HBr"], "about": "The etchant's parts start together, and the cost of bringing them together from a dilute bath is left out."}, {"for": ["H₂O₂, as an oxidant"], "about": "In our oxidations by peroxides, ωB97M-V is on average 14 kJ/mol (about 12% of the barrier) above CCSD(T) at 100 highest saddles whose O–O is over 1.7 Å, by up to 49, but on average level with it at 292 shorter ones. So a barrier with a long O–O is probably too high, and its choice between two mechanisms with unlike O–O lengths is unreliable."}, {"for": ["H₂O₂, as an oxidant", "Br₂, as an oxidant"], "about": "The products' complex is the lowest oxidised form that was found, which may lie further steps beyond the last saddle."}], "members": [{"member": "water", "ωB97M-V": 49.3, "PBE0-D3(BJ)": 50.3, "r²SCAN-D4": 45.2, "LC-ωPBE-D3(BJ)": 54.3, "ωB97M-V in C-PCM": 44.1}, {"member": "OH⁻", "ωB97M-V": -5.5, "PBE0-D3(BJ)": 3.0, "r²SCAN-D4": -3.2, "LC-ωPBE-D3(BJ)": 7.5, "ωB97M-V in C-PCM": -20.4}, {"member": "H₃O⁺ (hydrolysis)", "ωB97M-V": 57.4, "PBE0-D3(BJ)": 59.7, "r²SCAN-D4": 57.3, "LC-ωPBE-D3(BJ)": 64.2, "ωB97M-V in C-PCM": 54.7}, {"member": "HF", "ωB97M-V": 40.2, "PBE0-D3(BJ)": 43.3, "r²SCAN-D4": 37.4, "LC-ωPBE-D3(BJ)": 48.2, "ωB97M-V in C-PCM": 36.5}, {"member": "H₃PO₄", "ωB97M-V": 39.0, "PBE0-D3(BJ)": 35.9, "r²SCAN-D4": 30.6, "LC-ωPBE-D3(BJ)": 41.5, "ωB97M-V in C-PCM": 25.3}, {"member": "HCl", "ωB97M-V": 27.7, "PBE0-D3(BJ)": 31.3, "r²SCAN-D4": 33.7, "LC-ωPBE-D3(BJ)": 34.2, "ωB97M-V in C-PCM": 20.6}, {"member": "HBr", "ωB97M-V": 39.7, "PBE0-D3(BJ)": 42.1, "r²SCAN-D4": 44.9, "LC-ωPBE-D3(BJ)": 45.3, "ωB97M-V in C-PCM": 33.4}, {"member": "H₂O₂, as an oxidant", "ωB97M-V": 165.5, "PBE0-D3(BJ)": 158.3, "r²SCAN-D4": 117.4, "LC-ωPBE-D3(BJ)": 194.1, "ωB97M-V in C-PCM": 161.5}, {"member": "Br₂, as an oxidant", "PBE0-D3(BJ)": 86.7, "r²SCAN-D4": 91.0, "LC-ωPBE-D3(BJ)": 88.6, "ωB97M-V in C-PCM": 83.7}]}, {"quantity": "the free energy of the whole reaction with the neutral reagent, between separate molecules with no explicit water at 25 °C, in kJ/mol", "methods_and_checks": ["Each cluster is a free molecule, whose name gives the bond that breaks after a dash, or as atoms 1 and 2 of its SMILES, and one step's rate isn't a film's etch rate. The functionals' values are def2-TZVPD single points by PySCF 2.15.1, in SMD water unless another continuum is named, on B3LYP-D4's structures, which a learned potential proposed, and with B3LYP-D4's vibrations. Any CCSD(T) is Psi4 1.11's DLPNO, with MP2's correction to the basis limit and ωB97M-V's solvation. The separate reactants are the cluster alone, and the etchant with its waters, each at 1 mol/L but for water, which is pure.", "Against eight measured equilibria, ωB97M-V's net reactions are 28 kJ/mol (109%) too favourable for the four in which HF replaces a borate's OH, and 6 (47%) off on average for the rest.", {"for": ["HF"], "about": "Against the NBS tables (Wagman et al., J. Phys. Chem. Ref. Data 11, Suppl. 2, 1982), ωB97M-V in SMD hydrates a lone HF 14 kJ/mol (43%) too weakly, and a water 4 kJ/mol (16%) too strongly, which by itself makes the side with HF too high."}], "members": [{"member": "water", "note": "The form of [NH2][Ga](<-[OH2])([Cl])[Cl] that is used has NH₃(Ga) and OH(Ga) in place of the named form's NH₂(Ga) and OH₂(Ga), since none was found that is clearly lower by ωB97M-V.", "ωB97M-V": 48.6, "PBE0-D3(BJ)": 53.3, "r²SCAN-D4": 50.2, "LC-ωPBE-D3(BJ)": 55.2, "CCSD(T)": 50.4, "ωB97M-V in C-PCM": 51.3}, {"member": "HF", "note": "The form of [NH2][Ga](<-[OH2])([Cl])[Cl] that is used has NH₃(Ga) and OH(Ga) in place of the named form's NH₂(Ga) and OH₂(Ga), since none was found that is clearly lower by ωB97M-V.", "ωB97M-V": 14.8, "PBE0-D3(BJ)": 20.6, "r²SCAN-D4": 14.7, "LC-ωPBE-D3(BJ)": 20.6, "CCSD(T)": 20.2, "ωB97M-V in C-PCM": 20.8}, {"member": "H₃PO₄", "note": "The form of [NH2][Ga](<-[OH2])([Cl])[Cl] that is used has NH₃(Ga) and OH(Ga) in place of the named form's NH₂(Ga) and OH₂(Ga), since none was found that is clearly lower by ωB97M-V.", "ωB97M-V": 19.7, "PBE0-D3(BJ)": 21.1, "r²SCAN-D4": 20.2, "LC-ωPBE-D3(BJ)": 22.8, "CCSD(T)": 22.6, "ωB97M-V in C-PCM": 18.2}, {"member": "HCl", "note": "The form of [NH2][Ga](<-[OH2])([Cl])[Cl] that is used has NH₃(Ga) and OH(Ga) in place of the named form's NH₂(Ga) and OH₂(Ga), since none was found that is clearly lower by ωB97M-V.", "ωB97M-V": -9.0, "PBE0-D3(BJ)": -8.3, "r²SCAN-D4": -6.1, "LC-ωPBE-D3(BJ)": -1.8, "CCSD(T)": -5.7, "ωB97M-V in C-PCM": -2.3}, {"member": "HBr", "note": "The form of [NH2][Ga](<-[OH2])([Cl])[Cl] that is used has NH₃(Ga) and OH(Ga) in place of the named form's NH₂(Ga) and OH₂(Ga), since none was found that is clearly lower by ωB97M-V.", "ωB97M-V": -14.8, "PBE0-D3(BJ)": -15.7, "r²SCAN-D4": -11.5, "LC-ωPBE-D3(BJ)": -7.9, "CCSD(T)": -11.9, "ωB97M-V in C-PCM": -8.2}, {"member": "H₂O₂, as an oxidant", "note": "The form of [NH2][Ga](<-[OH2])([Cl])[Cl] that is used has NH₃(Ga) and OH(Ga) in place of the named form's NH₂(Ga) and OH₂(Ga), since none was found that is clearly lower by ωB97M-V. The form of N[O][Ga](<-[OH2])([Cl])[Cl] that is used has NH₃(O) and OH(Ga) in place of the named form's NH₂(O) and OH₂(Ga), since none was found that is clearly lower by ωB97M-V.", "ωB97M-V": -76.1, "PBE0-D3(BJ)": -77.1, "r²SCAN-D4": -75.4, "LC-ωPBE-D3(BJ)": -77.8, "CCSD(T)": -77.0, "ωB97M-V in C-PCM": -82.0}, {"member": "Br₂, as an oxidant", "note": "The form of [NH2][Ga](<-[OH2])([Cl])[Cl] that is used has NH₃(Ga) and OH(Ga) in place of the named form's NH₂(Ga) and OH₂(Ga), since none was found that is clearly lower by ωB97M-V.", "ωB97M-V": 31.4, "PBE0-D3(BJ)": 32.3, "r²SCAN-D4": 33.0, "LC-ωPBE-D3(BJ)": 36.6, "CCSD(T)": 37.7, "ωB97M-V in C-PCM": 38.0}], "agreement": {"margin": 4.0, "all methods": {"on_each_member's_sign": {"agree": 6, "disagree": 0, "too_close_to_tell": 1}, "on_each_pair's_order": {"agree": 20, "disagree": 0, "too_close_to_tell": 1}}, "PBE0-D3(BJ) against ωB97M-V": {"on_each_member's_sign": {"agree": 7, "disagree": 0}, "on_each_pair's_order": {"agree": 20, "disagree": 0, "too_close_to_tell": 1}, "mean_difference": 1.66, "mean_absolute_difference_as_percent_of_the_mean_size": 7.2, "mean_absolute_difference_in_changes_between_members_as_percent_of_their_mean_size": 6.5}, "r²SCAN-D4 against ωB97M-V": {"on_each_member's_sign": {"agree": 7, "disagree": 0}, "on_each_pair's_order": {"agree": 21, "disagree": 0}, "mean_difference": 1.5, "mean_absolute_difference_as_percent_of_the_mean_size": 5.0, "mean_absolute_difference_in_changes_between_members_as_percent_of_their_mean_size": 3.2}, "LC-ωPBE-D3(BJ) against ωB97M-V": {"on_each_member's_sign": {"agree": 6, "disagree": 0, "too_close_to_tell": 1}, "on_each_pair's_order": {"agree": 20, "disagree": 0, "too_close_to_tell": 1}, "mean_difference": 4.73, "mean_absolute_difference_as_percent_of_the_mean_size": 17.0, "mean_absolute_difference_in_changes_between_members_as_percent_of_their_mean_size": 7.2}, "CCSD(T) against ωB97M-V": {"on_each_member's_sign": {"agree": 7, "disagree": 0}, "on_each_pair's_order": {"agree": 20, "disagree": 0, "too_close_to_tell": 1}, "mean_difference": 3.1, "mean_absolute_difference_as_percent_of_the_mean_size": 11.0, "mean_absolute_difference_in_changes_between_members_as_percent_of_their_mean_size": 5.9}, "ωB97M-V in C-PCM against ωB97M-V": {"on_each_member's_sign": {"agree": 6, "disagree": 0, "too_close_to_tell": 1}, "on_each_pair's_order": {"agree": 20, "disagree": 0, "too_close_to_tell": 1}, "mean_difference": 3.03, "mean_absolute_difference_as_percent_of_the_mean_size": 16.8, "mean_absolute_difference_in_changes_between_members_as_percent_of_their_mean_size": 11.7}}}]}